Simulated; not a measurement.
{"formula": "Sm3Au3Sb4", "space_group": "I-43d", "property": "effective masses", "method": {"name": "r²SCAN+rVV10 without spin–orbit coupling or phonons, as the bare bands' conductivity masses, averaged over each edge's carriers at 300 K", "program": "Our DFT code and BoltzTraP2 26.3.1", "known_error": "We have no test with 4f electrons in the core, and in our tests against HSE06 with spin–orbit coupling, r²SCAN's mean masses were 8% off for the electrons of 12 semiconductors and 13% off for the holes of nine, which were mostly too light."}, "notes": ["The distance to the next band is the least at one k-point, among the states within 0.1 eV of the edge.", "Spin–orbit coupling on its heavy atoms can change the masses markedly.", "Real 4f levels, which are left out, can lie within the gap, and then take the place of a band edge.", "Coordinates of k are in the reciprocal axes of the conventional cell.", "The remaining notes are on the crystal's structure and ground state.", "Sm is calculated as trivalent, with its 4f electrons held in the core, so their moment and levels are left out. Its PAW file is pslibrary's, regenerated with an added f projector that was set by agreement with VASP.", "Sm's empty 4f level may really lie below the conduction band, and narrow the gap.", "Without spin–orbit coupling, a narrow gap in r²SCAN+rVV10 of a compound of Sb, Te, Hg or Tl can be too wide as well as too narrow.", "The ground state's values with spin–orbit coupling are our DFT code's without it, plus the changes that VASP finds in r²SCAN, since our DFT code can't add it with our PAW files that hold 4f electrons in the core."], "structure": {"cell": {"a": 9.947}, "sites": [["Sm", "12a", 0.375, 0, 0.25], ["Au", "12b", 0.875, 0, 0.25], ["Sb", "16c", 0.0866, 0.0866, 0.0866]], "relaxed_in": "r²SCAN+rVV10", "starting_structure": "a calculated one from the Materials Project"}, "values": {"electron_mass_mₑ": 0.28, "electron_density_of_states_mass_mₑ": 0.44, "effective_density_of_conduction_states_at_300_K_per_cm3": 7.3e+18, "conduction_bottom_at": "Γ", "distance_to_the_next_conduction_band_eV": 0.0, "hole_mass_mₑ": 1.3, "hole_density_of_states_mass_mₑ": 7.3, "effective_density_of_valence_states_at_300_K_per_cm3": 5e+20, "valence_top_at": "near k = (0.29, 0.29, 0)", "distance_to_the_next_valence_band_eV": 0.0}, "ground_state": {"method": "r²SCAN+rVV10", "program": "our DFT code", "energy_above_hull_meV_per_atom": 0, "magnetic_order_without_4f_moments": "none"}, "notes_on_the_results": {"notes": ["Two bands meet at the conduction bottom, to within 5 meV."]}, "run_times": {"this_property": ["Our DFT code, r²SCAN+rVV10 single point with band energies, 7 runs (20 atoms, 4×4×4 k-mesh): from 13 s (bands at 10 k-points) to 3.1 min (bands at 320 k-points) on 16 vCPUs (AMD EPYC), summing to 9.8 min.", "Our DFT code, r²SCAN+rVV10 single point with band energies (20 atoms, 4×4×4 k-mesh, bands at 1 k-point): 20 s on 4 vCPUs (AMD EPYC).", "BoltzTraP2, band interpolation and Boltzmann transport (20 atoms, 6 bands, 447 irreducible k-points): 6 s on 4 vCPUs (Intel Xeon).", "Together these used 2.7 vCPU-hours."]}}